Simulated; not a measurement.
{"material": "amorphous SiO₂/largely crystalline HfO₂ with an oxide layer of 50% Ba and 50% Rb", "family": "dipole layers between amorphous silica and largely crystalline hafnia", "design": {"dopant": "Ba", "codopant": "Rb", "share": 50}, "added_cations_1e14_per_cm2": {"Ba": 3.63, "Rb": 3.63}, "method": "Learned potentials made this structure. NEP89 quenched the two films, and PET-MAD relaxed them, and then, with every mass set to 25 u, melted the middle of the stack at 5000 K, held it at 3200 K for 4.5 ps, cooled it to 1400 K in 9 ps and then to 100 K, and relaxed it. r²SCAN at 500 eV (PAW, Γ point, dipole correction) then relaxed it for up to 12 steps, towards 0.12 eV/Å. Atoms tagged 0 stayed where the potentials put them, and those tagged 2 moved as one body. The undoped stacks' and crystalline oxides' values were calculated beforehand in the DFT code, with the same PAW files. A threshold shift is the vacuum step of a blank, which is the same stack with a layer of HfO₂, less this stack's.", "check_against_measurements": "This method missed its check: for six elements, differences between mean shifts were 0.32 V off, where 0.25 was allowed and predicting no change gives 0.44. That supports a large change's direction, and not its size. The other quantities are unchecked. No measured shift was compared for Ba. No measured shift was compared for Rb.", "limits": "There is no silicon channel, gate metal or fixed charge, and the layer was put at the interface by hand. The potentials have no explicit long-range electrostatics. PET-MAD's energies favour large dipoles more than r²SCAN's do, so it probably exaggerates differences between layers. The slab's free faces can set its gap. The melt's height is fixed by an assumed volume for each oxide, which the added thickness mostly repeats.", "note": "This is one small glass. Its step scatters from glass to glass by 0.6 to 1.2 V, depending on the layer, so only the mean of many is a prediction. A state's shares are as the DFT code divides it among the atoms, and another division would give other shares.", "zero_of_the_shifts": "The blank only adds HfO₂ to HfO₂, which should shift nothing, yet its vacuum step lies 0.26 ± 0.05 V from that of the stack with no layer, for an unknown cause. So the zero of these shifts is unsure by about that much, and those from the blank were mostly more negative than the measured ones.", "threshold_shift_of_all_cells_V": {"mean": -1.64, "standard_error": 0.106, "cells": 126, "mean_from_the_stack_with_no_layer": -1.378}, "r2SCAN": {"vacuum_step_hafnia_less_silica_eV": -2.578, "slab_gap_eV": 2.659, "highest_filled_state_shares": {"O": 0.95, "Si": 0.04, "Hf": 0.0, "Ba": 0.01, "Rb": 0.0}, "lowest_empty_state_shares": {"O": 0.41, "Si": 0.0, "Hf": 0.59, "Ba": 0.0, "Rb": 0.0}, "threshold_shift_V": 1.561, "largest_force_left_eV_per_angstrom": 0.065, "dopants": {"Ba": {"effective_coordination_number": 6.13, "oxygen_bond_angstrom": 2.764, "share_of_its_oxygens_on_Si": 0.52, "share_of_its_oxygens_on_Hf": 0.61}, "Rb": {"effective_coordination_number": 5.96, "oxygen_bond_angstrom": 2.94, "share_of_its_oxygens_on_Si": 0.8, "share_of_its_oxygens_on_Hf": 0.3}}, "Si_O_Si_bridges": 42, "oxygens_on_one_Si": 12, "O_O_bonds": 0}, "structure_from_the_learned_potentials": {"cell_angstrom": [10.5, 10.5, 29.0], "elements": "O Si O O O Si Si Si Si O O Si O O O O Si O O O O O O Si O Si O O O O O Si O O O O Si O O Si O O Si O Si Si O O O Si Si Si Si O Si Si O Si O O O Si Si O O O O O O O O O O Hf O O O Hf Hf Hf O O O Hf O O O O Hf Hf Hf Hf O Hf Hf O O O O O Hf Hf O O O Hf Hf Hf O O O O O O O Hf O O O O O O O Hf O O Hf Hf Hf O O Hf O O O O Hf O O O O O O Hf O Ba O Rb Ba Ba O Rb O Rb Ba O Rb O", "tags": "10011101111111000001100011010111011110101011100001010001110100000111000122221112212121111111212211222121222122221112111221121212211122112211221211111111111111", "positions_angstrom": [[5.002, 8.276, 11.47], [4.524, 10.298, 5.665], [1.972, 4.996, 6.211], [3.179, 10.415, 9.581], [7.516, 6.672, 16.749], [4.596, 2.17, 11.38], [3.104, 3.962, 6.781], [9.051, 6.106, 16.708], [4.427, 6.745, 11.458], [2.896, 10.45, 14.631], [10.043, 6.613, 17.921], [2.482, 9.002, 14.155], [3.182, 2.348, 12.094], [10.344, 3.742, 10.379], [4.598, 0.019, 7.303], [3.506, 0.895, 5.002], [0.924, 6.164, 6.676], [7.426, 4.479, 6.058], [9.435, 8.549, 8.375], [9.717, 6.602, 15.266], [2.795, 6.761, 11.523], [1.912, 10.171, 6.606], [0.801, 6.593, 8.245], [9.848, 1.529, 6.009], [0.64, 8.038, 10.473], [5.07, 7.142, 14.36], [3.828, 8.836, 5.441], [7.256, 9.674, 11.366], [4.62, 3.964, 6.114], [0.528, 6.876, 12.93], [4.799, 5.667, 10.264], [10.268, 7.381, 9.231], [3.237, 8.404, 7.959], [5.094, 0.581, 11.415], [5.723, 3.048, 12.246], [1.645, 5.56, 14.964], [5.685, 9.652, 10.879], [7.57, 10.186, 7.258], [9.666, 0.276, 12.081], [2.565, 8.672, 6.485], [7.612, 1.769, 11.142], [9.697, 3.078, 6.416], [7.399, 3.141, 12.004], [5.084, 6.259, 12.902], [1.47, 7.677, 11.824], [2.15, 1.126, 5.885], [9.974, 0.565, 7.322], [9.91, 5.659, 6.292], [6.497, 2.114, 6.645], [4.703, 4.388, 9.193], [7.138, 0.727, 6.075], [8.414, 0.37, 11.137], [8.919, 4.444, 6.764], [8.658, 4.427, 8.382], [4.135, 9.626, 8.588], [9.108, 4.616, 9.936], [5.584, 9.34, 9.299], [0.716, 6.791, 14.61], [6.092, 4.233, 8.26], [1.959, 9.033, 12.586], [2.488, 2.455, 6.781], [8.942, 10.105, 8.14], [6.124, 3.7, 6.717], [1.508, 7.546, 6.002], [8.492, 1.073, 5.23], [7.816, 4.394, 10.988], [8.909, 0.265, 9.586], [9.306, 6.304, 9.984], [3.309, 4.565, 8.246], [6.03, 0.002, 5.129], [0.724, 1.404, 5.152], [4.571, 2.937, 9.925], [3.532, 2.637, 22.18], [5.282, 3.754, 22.462], [0.036, 5.164, 21.98], [5.276, 5.125, 23.93], [6.258, 8.191, 14.693], [5.224, 2.465, 18.209], [7.039, 7.217, 20.02], [7.035, 1.171, 23.571], [7.033, 10.414, 21.989], [8.959, 7.426, 20.637], [1.781, 10.375, 23.943], [3.053, 1.153, 16.27], [7.03, 7.888, 22.172], [5.671, 8.891, 20.314], [6.078, 10.259, 17.598], [2.802, 9.998, 17.437], [9.896, 5.831, 19.987], [3.322, 6.049, 19.828], [7.062, 8.727, 16.621], [8.233, 3.594, 18.45], [3.521, 5.165, 21.98], [5.41, 5.864, 17.399], [8.786, 3.753, 22.464], [8.779, 5.127, 23.932], [1.357, 5.794, 19.712], [4.698, 3.271, 20.046], [8.788, 10.375, 23.941], [5.283, 10.376, 23.944], [5.28, 9.006, 22.472], [3.119, 1.77, 20.141], [3.529, 10.413, 21.988], [9.186, 3.728, 20.341], [0.035, 2.638, 22.182], [3.526, 6.416, 23.565], [1.783, 3.755, 22.468], [10.384, 1.719, 20.1], [0.034, 10.415, 21.984], [0.029, 7.889, 22.175], [5.286, 2.318, 23.991], [1.775, 7.568, 23.995], [3.577, 5.333, 17.969], [5.389, 6.191, 19.552], [3.12, 2.216, 18.156], [3.534, 1.168, 23.571], [3.673, 7.932, 14.261], [5.01, 5.907, 15.412], [5.144, 7.877, 17.408], [1.785, 2.317, 23.998], [5.28, 7.565, 23.993], [7.983, 5.53, 19.18], [8.936, 0.285, 19.913], [7.028, 6.418, 23.56], [1.484, 0.587, 19.801], [7.025, 5.164, 21.976], [4.232, 9.253, 18.552], [8.781, 9.006, 22.468], [0.035, 1.166, 23.572], [6.323, 4.056, 17.604], [3.047, 7.966, 19.512], [6.974, 10.472, 19.498], [7.037, 2.639, 22.177], [8.776, 7.568, 23.992], [7.095, 1.95, 18.881], [7.665, 8.617, 18.713], [1.778, 9.006, 22.468], [3.528, 7.888, 22.181], [9.941, 2.39, 18.305], [1.664, 3.154, 20.45], [1.779, 5.126, 23.942], [8.784, 2.318, 23.998], [4.779, 0.647, 19.487], [0.028, 6.42, 23.565], [9.072, 4.484, 16.81], [0.079, 9.21, 18.065], [4.802, 2.061, 16.168], [8.085, 7.085, 12.565], [1.312, 4.179, 17.312], [3.692, 3.939, 14.144], [1.238, 8.314, 15.016], [0.166, 3.876, 13.072], [1.841, 2.448, 15.532], [6.42, 0.785, 14.202], [1.269, 1.228, 10.431], [8.711, 9.591, 16.246], [10.066, 0.886, 14.664], [8.117, 3.133, 13.399]]}, "structure_after_r2SCAN": {"cell_angstrom": [10.5, 10.5, 29.0], "elements": "O Si O O O Si Si Si Si O O Si O O O O Si O O O O O O Si O Si O O O O O Si O O O O Si O O Si O O Si O Si Si O O O Si Si Si Si O Si Si O Si O O O Si Si O O O O O O O O O O Hf O O O Hf Hf Hf O O O Hf O O O O Hf Hf Hf Hf O Hf Hf O O O O O Hf Hf O O O Hf Hf Hf O O O O O O O Hf O O O O O O O Hf O O Hf Hf Hf O O Hf O O O O Hf O O O O O O Hf O Ba O Rb Ba Ba O Rb O Rb Ba O Rb O", "tags": "10011101111111000001100011010111011110101011100001010001110100000111000122221112212121111111212211222121222122221112111221121212211122112211221211111111111111", "positions_angstrom": [[4.994, 8.274, 11.431], [4.524, 10.298, 5.665], [1.972, 4.996, 6.211], [3.198, 10.407, 9.598], [7.51, 6.582, 16.592], [4.578, 2.15, 11.316], [3.104, 3.962, 6.781], [9.037, 6.01, 16.53], [4.421, 6.746, 11.364], [2.881, 10.401, 14.517], [10.033, 6.508, 17.742], [2.469, 8.948, 14.068], [3.157, 2.321, 12.016], [10.337, 3.734, 10.372], [4.598, 0.019, 7.303], [3.506, 0.895, 5.002], [0.924, 6.164, 6.676], [7.426, 4.479, 6.058], [9.435, 8.549, 8.375], [9.698, 6.527, 15.101], [2.792, 6.753, 11.405], [1.912, 10.171, 6.606], [0.801, 6.593, 8.245], [9.848, 1.529, 6.009], [0.629, 8.068, 10.422], [5.056, 7.089, 14.236], [3.828, 8.836, 5.441], [7.248, 9.683, 11.35], [4.62, 3.964, 6.114], [0.536, 6.834, 12.82], [4.824, 5.67, 10.2], [10.258, 7.379, 9.208], [3.237, 8.404, 7.959], [5.102, 0.578, 11.383], [5.697, 3.037, 12.19], [1.642, 5.516, 14.856], [5.68, 9.65, 10.846], [7.57, 10.186, 7.258], [9.646, 0.288, 12.084], [2.565, 8.672, 6.485], [7.611, 1.781, 11.106], [9.697, 3.078, 6.416], [7.372, 3.143, 11.972], [5.06, 6.224, 12.796], [1.473, 7.658, 11.733], [2.15, 1.126, 5.885], [9.974, 0.565, 7.322], [9.91, 5.659, 6.292], [6.497, 2.114, 6.645], [4.705, 4.381, 9.163], [7.138, 0.727, 6.075], [8.405, 0.376, 11.125], [8.919, 4.444, 6.764], [8.658, 4.427, 8.382], [4.135, 9.626, 8.588], [9.107, 4.618, 9.929], [5.596, 9.328, 9.27], [0.711, 6.739, 14.485], [6.092, 4.233, 8.26], [1.96, 8.996, 12.511], [2.488, 2.455, 6.781], [8.942, 10.105, 8.14], [6.124, 3.7, 6.717], [1.508, 7.546, 6.002], [8.492, 1.073, 5.23], [7.816, 4.401, 10.98], [8.921, 0.259, 9.586], [9.31, 6.3, 9.974], [3.309, 4.565, 8.246], [6.03, 0.002, 5.129], [0.724, 1.404, 5.152], [4.565, 2.926, 9.876], [3.507, 2.556, 21.985], [5.257, 3.673, 22.266], [0.01, 5.083, 21.784], [5.25, 5.044, 23.735], [6.26, 8.122, 14.549], [5.208, 2.386, 18.029], [7.03, 7.134, 19.83], [7.01, 1.09, 23.375], [7.008, 10.333, 21.794], [8.944, 7.312, 20.46], [1.756, 10.293, 23.747], [3.019, 1.106, 16.126], [7.005, 7.807, 21.976], [5.653, 8.804, 20.129], [6.057, 10.174, 17.417], [2.793, 9.924, 17.282], [9.884, 5.737, 19.787], [3.323, 5.929, 19.632], [7.06, 8.641, 16.455], [8.22, 3.492, 18.25], [3.496, 5.084, 21.784], [5.428, 5.768, 17.23], [8.761, 3.671, 22.269], [8.754, 5.046, 23.736], [1.352, 5.702, 19.538], [4.691, 3.196, 19.89], [8.763, 10.294, 23.746], [5.258, 10.294, 23.749], [5.255, 8.924, 22.276], [3.109, 1.665, 19.972], [3.504, 10.332, 21.792], [9.171, 3.622, 20.147], [0.01, 2.556, 21.986], [3.501, 6.335, 23.37], [1.758, 3.674, 22.272], [10.379, 1.626, 19.911], [0.009, 10.334, 21.788], [0.004, 7.808, 21.979], [5.261, 2.236, 23.795], [1.75, 7.487, 23.799], [3.602, 5.194, 17.791], [5.384, 6.096, 19.392], [3.103, 2.145, 18.003], [3.509, 1.087, 23.375], [3.662, 7.884, 14.207], [5.01, 5.838, 15.271], [5.15, 7.778, 17.25], [1.76, 2.236, 23.803], [5.255, 7.484, 23.797], [7.971, 5.428, 18.983], [8.913, 0.201, 19.769], [7.002, 6.337, 23.365], [1.475, 0.482, 19.635], [7.0, 5.082, 21.78], [4.227, 9.157, 18.372], [8.756, 8.924, 22.272], [0.01, 1.085, 23.376], [6.326, 3.948, 17.407], [3.051, 7.849, 19.32], [6.967, 10.391, 19.317], [7.012, 2.558, 21.982], [8.751, 7.486, 23.796], [7.081, 1.852, 18.679], [7.658, 8.539, 18.543], [1.753, 8.924, 22.273], [3.503, 7.807, 21.985], [9.925, 2.27, 18.115], [1.644, 3.054, 20.265], [1.754, 5.044, 23.746], [8.759, 2.237, 23.802], [4.768, 0.563, 19.319], [0.003, 6.338, 23.369], [9.061, 4.389, 16.618], [0.135, 9.112, 17.814], [4.762, 2.011, 16.004], [8.095, 7.094, 12.459], [1.301, 4.116, 17.146], [3.678, 3.907, 14.011], [1.225, 8.254, 14.932], [0.135, 3.798, 13.032], [1.807, 2.39, 15.389], [6.43, 0.775, 14.102], [1.236, 1.22, 10.376], [8.706, 9.497, 16.085], [9.977, 0.905, 14.638], [8.064, 3.114, 13.382]]}, "run_times": ["melt and quench of 2 cells with the learned potential PET-MAD, 64 runs (158 atoms): 2,030 to 7,822 s each on 4 vCPUs (AMD EPYC, Intel Xeon).", "r²SCAN relaxation, 126 runs (158 atoms): 132 to 1,208 s each on 16 vCPUs (AMD EPYC, Intel Xeon).", "HSE06 single point, 4 runs (158 atoms): 403 to 913 s each on 16 vCPUs (AMD EPYC, Intel Xeon)."]}